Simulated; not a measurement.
{"formula": "WMo2Se2S4", "space_group": "P3m1", "property": "Pockels effect", "method": {"name": "r²SCAN perturbation theory for χ⁽²⁾, the Raman tensors and the Born charges, and r²SCAN+rVV10 finite displacements for the vibrations at Γ, in a clamped cell at 0 K and at low optical frequency", "program": "The DFT code, with our own scripts for combining those by Veithen, Gonze and Ghosez's formula", "known_error": "In our tests on three crystals whose gaps in r²SCAN are under 1.5 eV, CdSe's r was 0.9 times the measured one, GaAs's 1.4 times, and CuCl's had the wrong sign."}, "notes": ["r is in Voigt's notation, with x along a and z along c. Symmetry gives the entries that aren't listed, and all change sign in the inverted crystal.", "Each largest value is over all polarisations of the light and directions of the field. The field's sense, which isn't given, is the one that makes r positive, and its parts' signs follow that.", "A field E changes the refractive index n by −n³rE/2.", "The values leave out spin–orbit coupling.", "The remaining notes are on the crystal's structure and ground state.", "With spin–orbit coupling a gap in r²SCAN+rVV10 is usually too narrow, so it needn't be nearer the real one than the gap without."], "caution": "The crystal's structure or ground state is in some doubt; see the notes after the results.", "values": {"largest_r_pm_per_V": 1.19, "largest_n3r_pm_per_V": 14.5, "largest_n3r_over_the_permittivity_along_the_field_pm_per_V": 2.72, "of_the_largest_r": {"light_polarised": "along c", "field": "along c", "electrons_part_pm_per_V": 1.15, "ions_part_pm_per_V": 0.04, "clamped_permittivity_along_the_field": 5.33, "vibrations_that_give_most": [{"frequency_cm-1": 34, "part_pm_per_V": 0.08, "kinetic_energy": "32% on Mo, 26% on W, 21% on Se and 21% on S"}, {"frequency_cm-1": 412, "part_pm_per_V": -0.02, "kinetic_energy": "100% on S"}]}, "r_pm_per_V": {"r33": 1.19, "r51": -0.29, "r13": -0.1, "r22": 0.1}, "electrons_parts_pm_per_V": {"r33": 1.15, "r51": -0.25, "r13": -0.09, "r22": 0.07}, "ions_parts_pm_per_V": {"r33": 0.04, "r51": -0.04, "r13": -0.01, "r22": 0.02}, "refractive_indices_for_light_polarised": {"across c": 3.789, "along c": 2.304}}, "structure": {"cell": {"a": 3.214, "c": 19.592}, "sites": [["W", "1a", 0, 0, 0], ["Mo", "1a", 0, 0, 0.3573], ["Mo", "1b", "1/3", "2/3", 0.6729], ["Se", "1b", "1/3", "2/3", 0.0866], ["Se", "1b", "1/3", "2/3", 0.9134], ["S", "1a", 0, 0, 0.5942], ["S", "1a", 0, 0, 0.7517], ["S", "1b", "1/3", "2/3", 0.2786], ["S", "1b", "1/3", "2/3", 0.436]], "relaxed_in": "r²SCAN+rVV10", "starting_structure": "a calculated one from the Alexandria database"}, "ground_state": {"method": "r²SCAN+rVV10", "program": "dft", "energy_above_hull_meV_per_atom": 41, "magnetic_order": "none"}, "notes_on_the_results": {"notes": ["The electrons' response keeps r²SCAN's own gap, which is about 1.1 eV on its k-mesh, though a mesh can miss the band edges. The cell is clamped, as above its acoustic resonances, so the part that a piezoelectric strain adds is left out.", "The product n³r is largest for about the same light and field as r.", "The ratio of n³r to the clamped permittivity along the field is largest for about the same light and field as r.", "The remaining notes are on the crystal's structure and ground state.", "In a separate calculation of its elastic constants at 0 K, a strain lowered the structure's energy, so it came out mechanically unstable. These values are for it undistorted.", "Another structure of this formula, one from the Materials Project in space group P3m1 too but with its atoms arranged differently, lies 6 meV per atom below the crystal.", "At its size, the gap in r²SCAN+rVV10 is typically 20 to 40% too narrow, by our tests, and can be under half the real one."]}, "run_times": {"this_property": ["r²SCAN DFPT Raman tensors and χ⁽²⁾ with their ground state (9 atoms, 98 k-points, 675-point k-mesh for the density and further k-points of its own for the field's response): 1.8 min on 16 vCPUs (AMD EPYC).", "r²SCAN+rVV10 finite-difference Γ-point phonons with their ground state (9 atoms, 288 k-points): 57 s on 16 vCPUs (AMD EPYC).", "r²SCAN DFPT permittivity and Born charges with their ground state (9 atoms, 288 k-points, further k-points of its own for the field's response): 92 s on 16 vCPUs (Intel Xeon).", "Together these used 69 vCPU-minutes."]}}